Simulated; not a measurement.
{"formula": "CaC2", "space_group": "I4/mmm", "property": "point defect", "of": {"defect": "C vacancy"}, "method": {"name": "DD-RSH-CAM supercell at one k-point, with the atoms held where r²SCAN left them after a search in PBEsol, and corrected for its size", "program": "VASP 6.6.1, with our DFT code for the band gap and the permittivities, and pydefect 0.10.1 for the correction"}, "notes": ["Charges from +2 to −2 were calculated, in a supercell of 48 atoms whose images lie 10.0 Å apart. There, at one mean-value k-point, away from Γ, VASP relaxed 13 defect structures with PBEsol, and then, with r²SCAN, the best at each charge that the defect held. A relaxation stops, often at its first step in the second functional, once it is predicted to gain under 4 meV more in the first or 8 meV in the second, and that gain is counted. One that runs out of steps may have up to 50 meV left. The size correction (after Kumagai and Oba) uses a static permittivity of 7.4 to 10.3 by axis.", "VASP then ran DD-RSH-CAM on four of the defect's structures and on the perfect cell, with the atoms held. Those are the states that were stable in r²SCAN or might become so, and the hybrid hasn't tested any other charge. The valence-band top is the perfect cell's highest level, moved by r²SCAN's step from its k-point to the true top, and the gap of 3.9 eV is DD-RSH-CAM's by our DFT code. DD-RSH-CAM's share of exact exchange falls from 100% at short range to 27% at long range, which is the inverse of the crystal's electronic permittivity, and is half way between at 0.4 Å.", "Each charge's spin was chosen at a k-point that splits degenerate levels, and in PBEsol unless another came close there, so a higher one may be the true one.", "The remaining notes are on the crystal's structure and ground state.", "The gap in r²SCAN is typically 20 to 30% too narrow, by our tests."], "caution": "Some of these results are doubtful; see the notes after them.", "values": {"host_band_gap_eV": 3.93, "stable_charges": [1, 0], "transition_levels": [{"charges": "+1/0", "above_valence_band_eV": 2.51, "below_conduction_band_eV": 1.42}]}, "structure": {"cell": {"a": 3.866, "c": 6.393}, "sites": [["Ca", "2a", 0, 0, 0], ["C", "4e", 0, 0, 0.4021]], "relaxed_in": "r²SCAN", "starting_structure": "a calculated one from the Materials Project"}, "ground_state": {"method": "r²SCAN", "program": "our DFT code", "energy_above_hull_meV_per_atom": 94, "magnetic_order": "none"}, "notes_on_the_results": {"notes": ["As the Fermi level rises through the gap, the defect's charge goes from +1 to 0. (+1/0) lies 2.51 eV above the valence-band top and 1.42 eV below the conduction-band bottom. No negative state was found to be stable in the gap (though the crossing (0/−2) lies only 0.42 eV inside the conduction band).", "Counting from the valence-band top, the study from r²SCAN's energies, in HSE06's gap of 2.6 eV, has (+1/0) at 1.67 eV. That puts (+1/0) 0.94 eV below HSE06's conduction-band bottom.", "At a charge of 0, with two unpaired electrons and 83% of the atoms' spin on one C, its nearest C (at first 1.25 Å away) moves about 0.35 Å inwards. At a charge of +1, with one unpaired electron and 74% of the atoms' spin on one C, its nearest C (at first 1.25 Å away) moves about 0.65 Å inwards.", "At a charge of +1, DD-RSH-CAM leaves a force of 0.7 eV/Å, net of any in the perfect cell, on an atom, so that state might gain up to some tenths of an eV by relaxing.", "Another form of this crystal is 4 meV per atom lower, so this one may be unstable to a distortion that this supercell can't hold."], "on_the_method": {"known_error": "This sort of defect wasn't checked systematically, but donors' levels deeper than 0.1 eV were 0.4 eV from measured ones on average, and anion vacancies' 0.2 eV."}}, "run_times": {"this_property": ["Our DFT code, r²SCAN DFPT permittivity and Born charges with their ground state (3 atoms, 7×7×7 k-mesh, further k-points of its own for the field's response): 9 s on 4 vCPUs (AMD EPYC).", "Our DFT code, RPA@r²SCAN dielectric matrix at one q-point with its ground state (3 atoms, 2×2×2 k-mesh, 429 empty bands, 150 eV screening cutoff): 2 s on 4 vCPUs (Intel Xeon).", "Our DFT code, DD-RSH-CAM single point (3 atoms, 6×6×6 k-mesh): 9 s on 16 vCPUs (AMD EPYC).", "Our DFT code, DD-RSH-CAM's screened stand-in single point with band energies (3 atoms, 6×6×6 k-mesh, bands at 3 k-points): 14 s on 16 vCPUs (AMD EPYC).", "Our DFT code, r²SCAN single point (3 atoms, 200 k-points): 4 s on 4 vCPUs (AMD EPYC).", "Our DFT code, HSE06 single point with band energies (3 atoms, 6×6×6 k-mesh, bands at 3 k-points): 11 s on 16 vCPUs (AMD EPYC).", "Our DFT code, r²SCAN single point with band energies (3 atoms, 432 k-points, bands at 4 k-points): 4 s on 4 vCPUs (AMD EPYC).", "Our DFT code, r²SCAN DFPT Γ-point phonons, permittivity and Born charges with their ground state (3 atoms, 7×7×7 k-mesh, further k-points of its own for the field's response): 14 s on 4 vCPUs (AMD EPYC).", "pydefect, finite-size charge corrections, 18 runs: 2 to 3 s each on 4 vCPUs, summing to 42 s.", "Its runs, timed or not, include those on the perfect crystal, and the semilocal search for the defect's structures."]}}